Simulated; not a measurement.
{"formula": "SrMgAg2Al2", "space_group": "P-3m1", "property": "electric field gradients and quadrupole couplings", "method": {"name": "r²SCAN", "program": "dft", "known_error": "In our tests on 74 crystals, 83 quadrupole couplings of various elements lay typically 10% from the measured ones, and within 25% four times in five, though small ones can be far off."}, "notes": ["The gradients are for atoms at rest. Vzz is the tensor's principal value of largest size. A coupling is the size of eQVzz/h, for the isotope's tabulated quadrupole moment Q (Stone, IAEA, INDC(NDS)-0833, 2021)."], "caution": "Some of these results are doubtful; see the notes after them.", "structure": {"cell": {"a": 4.534, "c": 7.574}, "sites": [["Sr", "1a", 0, 0, 0], ["Mg", "1b", 0, 0, 0.5], ["Ag", "2d", "1/3", "2/3", 0.3199], ["Al", "2d", "1/3", "2/3", 0.6896]], "relaxed_in": "r²SCAN", "starting_structure": "a calculated one from the Alexandria database"}, "values": {"sites": {"Sr": {"Vzz_1e21_V_per_m2": -2.82, "asymmetry": 0.0, "isotope": "87Sr", "quadrupole_coupling_size_MHz": 20.8, "highest_NQR_line_MHz": 3.46}, "Mg": {"Vzz_1e21_V_per_m2": 0.64, "asymmetry": 0.0, "isotope": "25Mg", "quadrupole_coupling_size_MHz": 3.1, "highest_NQR_line_MHz": 0.93}, "Ag": {"Vzz_1e21_V_per_m2": 3.34, "asymmetry": 0.0}, "Al": {"Vzz_1e21_V_per_m2": 1.66, "asymmetry": 0.0, "Vzz_axis": "along c (towards a neighbouring Ag)", "isotope": "27Al", "quadrupole_coupling_size_MHz": 5.9, "highest_NQR_line_MHz": 1.77}}}, "ground_state": {"method": "r²SCAN", "program": "dft", "energy_above_hull_meV_per_atom": 32, "magnetic_order": "none"}, "notes_on_the_results": {"notes": ["By Löwdin's projections, Al's p orbital along the axis of Vzz holds 0.89 electrons, and the two across it 0.97 each on average. These counts move charge from anions to cations, so they compare only between sites with like neighbours, and to about 0.03 electron. In our tests an imbalance of under 0.2 electron followed the gradient poorly.", "At Sr, Mg and Ag, a coarser mesh of k-points may change the gradient by up to a quarter, or by 0.04 × 10²¹ V/m² where it is small."]}, "run_times": {"this_property": ["r²SCAN single point with electric field gradients (6 atoms, 3,564 k-points): 10 s on 16 vCPUs (AMD EPYC).", "r²SCAN single point with electric field gradients (6 atoms, 1,728 k-points): 18 s on 4 vCPUs (AMD EPYC).", "r²SCAN single point (6 atoms, 847 k-points): 14 s on 4 vCPUs (AMD EPYC).", "Together these used 4.8 vCPU-minutes."]}}